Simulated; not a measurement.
{"formula": "C4H6ClCuN10", "space_group": "P2/c", "property": "electric field gradients and quadrupole couplings", "method": {"name": "r²SCAN+rVV10", "program": "dft", "known_error": "In our tests on 74 crystals, 83 quadrupole couplings of various elements lay typically 10% from the measured ones, and within 25% four times in five, though small ones can be far off."}, "notes": ["The gradients are for atoms at rest. Vzz is the tensor's principal value of largest size. A coupling is the size of eQVzz/h, for the isotope's tabulated quadrupole moment Q (Stone, IAEA, INDC(NDS)-0833, 2021). A site's number counts its element's sites in the structure's order.", "Our tests had no ²H, and no ¹⁴N in a molecule. Where water or a CH₃, NH₃ or NH₄ group turns, a measured coupling is an average, and can be far smaller.", "The remaining notes are on the crystal's structure and ground state.", "r²SCAN+rVV10 puts Cu's and Ag's filled d levels too high, so such a compound's gap is typically 0.6 to 1.1 eV too narrow, and can close."], "caution": "Some of these results are doubtful; see the notes after them.", "structure": {"cell": {"a": 8.542, "b": 6.125, "c": 9.855, "beta": 107.14}, "sites": [["Cu", "2e", 0, 0.2097, 0.25], ["C", "4g", 0.1748, 0.0786, 0.9652], ["C", "4g", 0.3228, 0.4006, 0.0996], ["N", "4g", 0.0538, 0.0735, 0.0281], ["N", "4g", 0.189, 0.0409, 0.3561], ["N", "4g", 0.2987, 0.2221, 0.9991], ["N", "4g", 0.3225, 0.0341, 0.825], ["N", "4g", 0.3883, 0.1927, 0.9106], ["H", "4g", 0.2132, 0.4974, 0.5712], ["H", "4g", 0.3411, 0.3338, 0.2055], ["H", "4g", 0.4288, 0.494, 0.094], ["Cl", "2e", 0, 0.5667, 0.25]], "relaxed_in": "r²SCAN+rVV10", "starting_structure": "a measured one from the Crystallography Open Database"}, "values": {"sites": {"Cu": {"Vzz_1e21_V_per_m2": 4.78, "asymmetry": 0.77, "Vzz_axis": "at 48° to its shortest bond (to N)", "isotope": "63Cu", "quadrupole_coupling_size_MHz": 25.4, "highest_NQR_line_MHz": 13.9}, "C1": {"Vzz_1e21_V_per_m2": -0.69, "asymmetry": 0.27}, "C2": {"Vzz_1e21_V_per_m2": 4.42, "asymmetry": 0.07}, "N1": {"Vzz_1e21_V_per_m2": -9.18, "asymmetry": 0.1, "isotope": "14N", "quadrupole_coupling_size_MHz": 4.54, "highest_NQR_line_MHz": 3.52}, "N2": {"Vzz_1e21_V_per_m2": -6.1, "asymmetry": 0.82, "isotope": "14N", "quadrupole_coupling_size_MHz": 3.01, "highest_NQR_line_MHz": 2.88}, "N3": {"Vzz_1e21_V_per_m2": -5.17, "asymmetry": 0.62, "isotope": "14N", "quadrupole_coupling_size_MHz": 2.56, "highest_NQR_line_MHz": 2.32}, "N4": {"Vzz_1e21_V_per_m2": -9.2, "asymmetry": 0.55, "isotope": "14N", "quadrupole_coupling_size_MHz": 4.55, "highest_NQR_line_MHz": 4.03}, "N5": {"Vzz_1e21_V_per_m2": -9.17, "asymmetry": 0.62, "isotope": "14N", "quadrupole_coupling_size_MHz": 4.53, "highest_NQR_line_MHz": 4.1}, "H1": {"Vzz_1e21_V_per_m2": 2.67, "asymmetry": 0.09, "isotope": "2H", "quadrupole_coupling_size_MHz": 0.185, "highest_NQR_line_MHz": 0.142}, "H2": {"Vzz_1e21_V_per_m2": 2.74, "asymmetry": 0.08, "isotope": "2H", "quadrupole_coupling_size_MHz": 0.19, "highest_NQR_line_MHz": 0.146}, "H3": {"Vzz_1e21_V_per_m2": 2.72, "asymmetry": 0.08, "isotope": "2H", "quadrupole_coupling_size_MHz": 0.188, "highest_NQR_line_MHz": 0.145}, "Cl": {"Vzz_1e21_V_per_m2": 9.83, "asymmetry": 0.09, "isotope": "35Cl", "quadrupole_coupling_size_MHz": 19.4, "highest_NQR_line_MHz": 9.73}}}, "ground_state": {"method": "r²SCAN+rVV10", "program": "dft", "energy_above_hull_meV_per_atom": 385, "magnetic_order": "none"}, "notes_on_the_results": {"notes": ["By Löwdin's projections, Cu's d orbitals hold 9.59 electrons, and dxy + dx²−y² − (dxz + dyz)/2 − dz² is +0.08, with z along the axis of Vzz. These counts move charge from anions to cations, so they compare only between sites with like neighbours, and to about 0.03 electron. A positive imbalance makes Vzz more positive, but uneven p orbitals, which aren't counted, often outweigh it.", "Where the asymmetry is near 1, Vzz's sign and axis say little."]}, "run_times": {"this_property": ["r²SCAN+rVV10 single point with electric field gradients (44 atoms, 80 k-points): 27 s on 16 vCPUs (AMD EPYC).", "r²SCAN+rVV10 single point (44 atoms, 80 k-points): 27 s on 16 vCPUs (AMD EPYC).", "Together these used 14 vCPU-minutes."]}}